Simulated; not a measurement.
{"formula": "KInAl2Cl8", "space_group": "R-3", "property": "electric field gradients and quadrupole couplings", "method": {"name": "r²SCAN+rVV10", "program": "dft", "known_error": "In our tests on 74 crystals, 83 quadrupole couplings of various elements lay typically 10% from the measured ones, and within 25% four times in five, though small ones can be far off."}, "notes": ["The gradients are for atoms at rest. Vzz is the tensor's principal value of largest size. A coupling is the size of eQVzz/h, for the isotope's tabulated quadrupole moment Q (Stone, IAEA, INDC(NDS)-0833, 2021). A site's number counts its element's sites in the structure's order.", "Spin–orbit coupling is left out, which can move the gradients at and beside In. In our tests it moved some heavy elements' by next to nothing, and Bi's in Bi₂Se₃ by over half.", "The remaining notes are on the crystal's structure and ground state.", "The gap of a halide in r²SCAN+rVV10 is typically 25 to 35% too narrow, by our tests."], "values": {"sites": {"K": {"Vzz_1e21_V_per_m2": -1.41, "asymmetry": 0.0, "isotope": "39K", "quadrupole_coupling_size_MHz": 2.06, "highest_NQR_line_MHz": 1.03}, "In": {"Vzz_1e21_V_per_m2": 0.67, "asymmetry": 0.0, "isotope": "115In", "quadrupole_coupling_size_MHz": 12.6, "highest_NQR_line_MHz": 2.1}, "Al": {"Vzz_1e21_V_per_m2": -0.23, "asymmetry": 0.0, "isotope": "27Al", "quadrupole_coupling_size_MHz": 0.831, "highest_NQR_line_MHz": 0.249}, "Cl1": {"Vzz_1e21_V_per_m2": 11.1, "asymmetry": 0.0, "Vzz_axis": "along c (towards a neighbouring Al)", "isotope": "35Cl", "quadrupole_coupling_size_MHz": 21.9, "highest_NQR_line_MHz": 11.0}, "Cl2": {"Vzz_1e21_V_per_m2": 10.7, "asymmetry": 0.35, "Vzz_axis": "towards a neighbouring Al", "isotope": "35Cl", "quadrupole_coupling_size_MHz": 21.1, "highest_NQR_line_MHz": 10.7}}}, "structure": {"cell": {"a": 6.7, "c": 26}, "sites": [["K", "3a", 0, 0, 0], ["In", "3b", 0, 0, 0.5], ["Al", "6c", 0, 0, 0.2607], ["Cl", "6c", 0, 0, 0.3429], ["Cl", "18f", -0.0011, 0.4155, 0.4338]], "relaxed_in": "r²SCAN+rVV10", "starting_structure": "a calculated one from the Alexandria database"}, "ground_state": {"method": "r²SCAN+rVV10", "program": "dft", "energy_above_hull_meV_per_atom": 15, "magnetic_order": "none"}, "notes_on_the_results": {"notes": ["By Löwdin's projections, Cl1's p orbital along the axis of Vzz holds 1.70 electrons, and the two across it 1.90 each on average; Cl2's p orbital along the axis of Vzz holds 1.70 electrons, and the two across it 1.89 each on average. These counts move charge from anions to cations, so they compare only between sites with like neighbours, and to about 0.03 electron. In our tests such counts followed large changes of a gradient, but not always those of about 10%."]}, "run_times": {"this_property": ["r²SCAN+rVV10 single point with electric field gradients (12 atoms, 196 k-points): 7 s on 16 vCPUs (Intel Xeon).", "r²SCAN+rVV10 single point (12 atoms, 196 k-points): 20 s on 16 vCPUs (AMD EPYC).", "Together these used 7.2 vCPU-minutes."]}}